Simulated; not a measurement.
{"formula": "MgCrVO4", "space_group": "Imma", "property": "magnetic ordering temperature, exchange couplings and magnons", "method": {"name": "r²SCAN linear response, with a classical Monte Carlo", "program": "The DFT code and UppASD 6.0.2"}, "notes": ["The spins are turned slightly, with all the electrons free to relax, and the energy is mapped on E = −Σ J e·e over pairs of unit vectors, so a positive J favours parallel spins.", "In a ferrimagnet the Curie–Weiss temperature describes only the susceptibility far above the transition, and says little about the transition itself.", "The response leaves out the U with which the crystal was relaxed.", "The Curie–Weiss temperature is much rougher than an ordering temperature, and can have the wrong sign where couplings compete.", "A coupling's neighbours are the number of such pairs that an atom of its first site has, on average.", "The remaining notes are on the crystal's structure and ground state.", "In our tests on oxides, the gap in r²SCAN with a U missed measured ones by 0.5 eV on average, and was about as often too wide as too narrow.", "r²SCAN+U can choose the wrong magnetic order, or give one to a crystal that really has none."], "values": {"curie_temperature_K": 133, "mean_field_temperature_K": 252, "curie_weiss_temperature_K": -148, "model_keeps_the_order": true, "magnon_bandwidth_meV": 131, "spin_wave_stiffness_meV_Å2": 214, "exchange_stiffness_pJ_per_m": 1.2, "mean_spins_with_what_they_induce_μB": {"Cr": 2.91, "V": 1.91}, "chief_couplings": [{"pair": "V–V", "distance_Å": 2.95, "neighbours": 2, "spins": "parallel", "J_meV": 20.1}, {"pair": "V–V", "distance_Å": 5.91, "neighbours": 2, "spins": "parallel", "J_meV": -1.2}, {"pair": "Cr–V", "distance_Å": 2.97, "neighbours": 4, "spins": "opposed", "J_meV": -11.6}, {"pair": "Cr–Cr", "distance_Å": 2.97, "neighbours": 2, "spins": "parallel", "J_meV": -5.2}]}, "structure": {"cell": {"a": 5.907, "b": 5.941, "c": 8.407}, "sites": [["Mg", "4e", 0, 0.25, 0.6263], ["Cr", "4a", 0, 0, 0], ["V", "4c", 0.25, 0.25, 0.25], ["O", "8h", 0, 0.0201, 0.2384], ["O", "8i", 0.2268, 0.25, 0.0075]], "relaxed_in": "r²SCAN+U (U = 1 eV on Cr and 1 eV on V)", "starting_structure": "a calculated one from the Materials Project"}, "ground_state": {"method": "r²SCAN+U", "program": "dft", "energy_above_hull_meV_per_atom": 5, "magnetic_order": "ferrimagnetic"}, "notes_on_the_results": {"notes": ["In this calculation it is an insulator.", "All of one atom's couplings add up to: Cr +36.1, V +82.9 meV. In such a sum each counts as positive where it favours this order. The model fades them out between 7 and 14 Å, and each sum is of the faded ones, though the chief couplings are given whole. In the model, parallel spins lie 46 meV per spin above this order, with the structure held.", "In the model this order is stable against every small turn, so no spiral, canting or other order lies lower.", "The magnons are from linear spin-wave theory without anisotropy. Their stiffness is the geometric mean of three principal values that run from 55 to 440 meV Å².", "The response is on a k-mesh of 192 points, with a smearing of 0.05 eV.", "With the same couplings, quantum spins that all had one S would have mean-field and Curie–Weiss temperatures (S + 1)/S times as large as these classical ones. But the model's moments differ in size, and if the real spins do too, no such factor holds.", "For Cr, Mn, Fe and Ni, r²SCAN's couplings are usually too strong (judging by Alaei et al., arXiv:2504.15764). Classical spins order too low, which partly hides that in the temperature."]}, "run_times": {"this_property": ["r²SCAN single point (14 atoms, 5×5×5 k-mesh, spin-polarised, light settings): 27 s on 4 vCPUs (AMD EPYC).", "r²SCAN single point with exchange couplings (14 atoms, 192 k-points, spin-polarised): 7.1 min on 16 vCPUs (Intel Xeon).", "UppASD, classical Heisenberg Monte Carlo temperature scan with the model's ground state and spin waves (4 spins and 612 couplings per cell, supercells of some thousands of spins): 92 s on 2 vCPUs (AMD EPYC).", "Together these used 2.0 vCPU-hours."]}}